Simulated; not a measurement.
{"formula": "BaNb2O3(PO4)2", "space_group": "R-3c", "property": "relaxed structure and formation energy", "method": {"name": "r²SCAN", "program": "dft", "known_error": "On oxides and halides in our tests, it missed measured formation enthalpies by 0.07 eV per atom and volumes by 1% on average. Its competing phases and elements may have used any of our builds. Put on one zero, their energies agreed within 0.13 meV per atom in nine of ten, but about one magnetic run in fifty ended in another state."}, "notes": ["A learned potential took the relaxation's first steps, and DFT finished it. No distortion of lower symmetry was looked for, except any that an order of spins or orbitals brings, so the crystal may be unstable against one.", "The hull is built from a list of measured and predicted phases of these elements, in the same method. Most of those were relaxed by a learned potential and then loosely by DFT, which in a few left the potential's cell as it was.", "In our tests the cohesive energies of 22 transition metals missed by 0.4 eV per atom on average, and a compound carries its elements' errors in proportion.", "A label such as O1 counts that element's sites, in the structure's order.", "The formation energy is relative to bcc Ba, bcc Nb, black P (measured enthalpies usually start from red P or else from white P, which lies higher) and O₂ molecules.", "Our list of phases has no other structure of this formula, so none was compared.", "In a wide-gap oxide of Ti, V, Nb, Ta, Mo or W, the gap in r²SCAN is typically 0 to 15% below the measured edge of absorption, by our tests."], "structure": {"cell": {"a": 5.089, "c": 59.069}, "sites": [["Ba", "6b", 0, 0, 0], ["Nb", "12c", 0, 0, 0.0656], ["P", "12c", 0, 0, 0.2009], ["O", "12c", 0, 0, 0.1754], ["O", "18e", 0.3856, 0, 0.25], ["O", "36f", 0.0138, 0.4339, 0.3765]], "relaxed_in": "r²SCAN", "before_relaxation": {"source": "a calculated one from the Materials Cloud three-dimensional crystals database, as copied in the data set Massive Atomic Diversity", "space_group": "R-3c", "cell": {"a": 5.118, "c": 58.52}, "sites": [["Ba", "6b", 0, 0, 0], ["Nb", "12c", 0, 0, 0.0654], ["P", "12c", 0, 0, 0.2004], ["O", "12c", 0, 0, 0.1744], ["O", "18e", 0.3912, 0, 0.25], ["O", "36f", 0.0118, 0.4385, 0.3761]]}}, "values": {"formation_energy_eV_per_atom": -2.865, "energy_above_hull_meV_per_atom": 0, "cohesive_energy_eV_per_atom": 6.17, "band_gap_eV": 3.12, "gap_is_direct": true, "least_direct_gap_eV": 3.12, "density_g_per_cm3": 4.22, "volume_Å3_per_atom": 13.8, "magnetic_order": "none", "dimensions_of_bonding": 3, "is_polar": false, "nearest_neighbours_Å": {"P–O": 1.51, "Nb–O": 1.9, "Ba–O": 2.98}, "neighbours": {"Ba": "12 O (6 at 2.98 and 6 at 3.00 Å) [distorted BaO₁₂ cuboctahedron]", "Nb": "6 O (3 at 1.90 and 3 at 2.06 Å) [NbO₆ octahedron, angles 83 to 97°]", "P": "4 O (1 at 1.51 and 3 at 1.55 Å)", "O1": "1 P at 1.51 Å and 3 Ba at 2.98 Å", "O2": "2 Nb at 1.90 Å (144° apart)", "O3": "1 P at 1.55 Å, 1 Nb at 2.06 Å (P–O–Nb 148°) and 1 Ba at 3.00 Å"}, "shortest_distances_of_other_pairs_Å": {"Nb–Nb": 3.61, "Ba–Nb": 3.87}, "lowest_mixture_of_other_formulas": [{"formula": "Ba3Nb2O2(PO4)4", "space_group": "P-1", "share_of_atoms": 0.562, "formation_energy_eV_per_atom": -2.924, "structure_is_from": "the Materials Project"}, {"formula": "NbO(PO4)", "space_group": "P2_1/c", "share_of_atoms": 0.255, "formation_energy_eV_per_atom": -2.694, "structure_is_from": "the Materials Project"}, {"formula": "Nb9O21(PO4)", "space_group": "I-4", "share_of_atoms": 0.182, "formation_energy_eV_per_atom": -2.857, "structure_is_from": "the Materials Project"}], "energy_above_that_mixture_meV_per_atom": -12}, "measured": ["Measured on BaNb2P2O11 (R-3m): band gap 3.55 eV (powder, UV/Vis spectroscopy)."], "notes_on_the_results": {"notes": ["Through its 12 O, Ba shares faces with 2 Nb, and edges with 6 Ba and 6 P. Through its 6 O, Nb shares a face with 1 Ba, and corners with 3 Nb (Nb–O–Nb 144°) and 3 P. Through its 4 O, P shares edges with 3 Ba, and corners with 3 Nb.", "No moments survive from a start with parallel spins.", "The band gap is direct, at Γ."]}, "run_times": {"relaxation_and_ground_state": ["The learned potential PET-MAD, first guess at the structure, which DFT may not use (32 atoms): 17 s on 4 vCPUs (AMD EPYC).", "r²SCAN single point (32 atoms, 25 k-points, spin-polarised): 17 s on 4 vCPUs (AMD EPYC).", "r²SCAN single point (32 atoms, 121 k-points): 10 s on 16 vCPUs (AMD EPYC).", "r²SCAN relaxation (32 atoms, 25 k-points, 6 steps): 8 s on 16 vCPUs (AMD EPYC).", "r²SCAN single point with band energies (32 atoms, 25 k-points, bands at 20 k-points): 9 s on 16 vCPUs (AMD EPYC).", "r²SCAN single point with band energies (32 atoms, 25 k-points, bands at 3 k-points): 9 s on 4 vCPUs (AMD EPYC).", "Together these used 10 vCPU-minutes."]}}